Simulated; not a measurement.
{"formula": "CoGe13Si17P", "space_group": "Pm", "property": "orbital make-up of the electronic states", "method": {"name": "r²SCAN, with Löwdin's projections of the states", "program": "our DFT code", "known_error": "In our tests on 61 crystals, our DFT code and VASP agreed within 0.05 eV on a centre and 1 point on a share nine times in ten, but another choice of orbitals often changes a share by 10 to 60% of itself, and typically moves a centre by 0.1 eV, or by 0.3 for an early metal's d and 0.7 for a metal's p."}, "notes": ["Our DFT code projects the states on free atoms' orbitals, made orthogonal by Löwdin's method, and our own script averages over energy, so counts and shares are approximate.", "A shell's centre is the mean energy of the middle 80% of its filled states, over all its element's atoms, and its marks are the means around their 10% and 90% points. Its count includes its share of the bonds, so a formally empty shell has one too.", "Energies are from the Fermi level, and states are counted down to −12 eV, or −17 for Ge 4s, Ge 4p, Si 3p and P 3p. A shell may have gaps between its marks, so its centre is a mean and needn't be a level. Weight in a distant band can pull a mark far out, and the centre too.", "Densities of states are of both spins, and are converged to about 5%, except beside narrow peaks and in dips. Those at the Fermi level are averaged over about 0.1 eV, so beside a steep edge they take in its tail.", "The rest of the states lies in shells that aren't named, such as most elements' outer s, or in no orbital, as between the atoms. Most metals' empty p shells aren't projected on, so their neighbours' counts and shares take in part of that weight.", "The remaining notes are on the crystal's structure and ground state.", "r²SCAN puts the magnetic metals Cr, Fe and Co too low in energy beside many of their compounds, so one that has been made can seem unstable, most of all where that element is among its competing phases."], "values": {"filled_shells": {"Co 3d": {"electrons_per_atom": 8.0, "centre_eV": -1.83, "lower_mark_eV": -3.8, "upper_mark_eV": -0.8}, "Ge 4s": {"electrons_per_atom": 1.3, "centre_eV": -9.34, "lower_mark_eV": -12.0, "upper_mark_eV": -5.0}, "Ge 4p": {"electrons_per_atom": 2.8, "centre_eV": -3.73, "lower_mark_eV": null, "upper_mark_eV": -1.3}, "Si 3p": {"electrons_per_atom": 2.7, "centre_eV": -3.9, "lower_mark_eV": null, "upper_mark_eV": -1.5}, "P 3p": {"electrons_per_atom": 3.6, "centre_eV": -3.98, "lower_mark_eV": -7.1, "upper_mark_eV": -1.6}}, "states_at_the_fermi_level_per_eV_per_atom": 0.044, "mean_states_per_eV_per_atom_in_ranges_from_the_fermi_level": {"−1.5 to 0 eV": 0.29, "−0.3 to 0 eV": 0.056, "0 to 0.3 eV": 0.049, "0 to 1.5 eV": 0.16}, "shares_at_the_fermi_level_percent": {"Co 3d": 38, "Si 3p": 19, "P 3p": 18, "Ge 4p": 12, "Ge 4s": 2, "the rest": 12}, "states_at_the_fermi_level_per_eV_per_atom_of_its_element": {"Co 3d": 0.53, "Ge 4s": 0.002, "Ge 4p": 0.013, "Si 3p": 0.016, "P 3p": 0.25}}, "structure": {"cell": {"a": 5.494, "b": 3.912, "c": 30.805, "beta": 90.03}, "sites": [["Co", "1a", -0.0013, 0, 0], ["Ge", "1a", 0.0463, 0, 0.6251], ["Ge", "1a", 0.0491, 0, 0.8825], ["Ge", "1a", 0.0589, 0, 0.1159], ["Ge", "1a", 0.2947, 0, 0.4347], ["Ge", "1a", 0.2957, 0, 0.6912], ["Ge", "1b", 0.5432, 0.5, 0.943], ["Ge", "1b", 0.5453, 0.5, 0.1826], ["Ge", "1b", 0.5572, 0.5, 0.4346], ["Ge", "1b", 0.5565, 0.5, 0.6899], ["Ge", "1b", 0.7943, 0.5, 0.1175], ["Ge", "1b", 0.8051, 0.5, 0.2469], ["Ge", "1b", 0.8059, 0.5, 0.5005], ["Ge", "1b", 0.806, 0.5, 0.7555], ["Si", "1a", 0.0475, 0, 0.3702], ["Si", "1a", 0.0568, 0, 0.4999], ["Si", "1a", 0.0568, 0, 0.2456], ["Si", "1a", 0.0564, 0, 0.7562], ["Si", "1a", 0.2816, 0, 0.9502], ["Si", "1a", 0.2951, 0, 0.182], ["Si", "1a", 0.2944, 0, 0.0485], ["Si", "1a", 0.3038, 0, 0.3085], ["Si", "1a", 0.3053, 0, 0.5622], ["Si", "1a", 0.3053, 0, 0.8185], ["Si", "1b", 0.547, 0.5, 0.5632], ["Si", "1b", 0.5475, 0.5, 0.3096], ["Si", "1b", 0.5472, 0.5, 0.0539], ["Si", "1b", 0.5473, 0.5, 0.8182], ["Si", "1b", 0.7958, 0.5, 0.6252], ["Si", "1b", 0.796, 0.5, 0.8798], ["Si", "1b", 0.8045, 0.5, 0.3707], ["P", "1b", 0.8347, 0.5, 1]], "relaxed_in": "r²SCAN", "starting_structure": "a calculated one from the Open Quantum Materials Database"}, "ground_state": {"method": "r²SCAN", "program": "our DFT code", "energy_above_hull_meV_per_atom": 69, "magnetic_order": "none"}, "notes_on_the_results": {"notes": ["Part of Ge 4p lies far down, among the s bands, which pull its lower mark down to −9.0 eV, so that isn't given as a value.", "Part of Si 3p lies far down, among the s bands, which pull its lower mark down to −9.0 eV, so that isn't given as a value.", "Within 1.5 eV of the Fermi level the density of states, per eV and atom and averaged over about 0.1 eV, is highest (0.55) at −1.45 eV. Within 1.5 eV of the Fermi level it is lowest (0.044) at +0.05 eV."]}, "run_times": {"this_property": ["Our DFT code, r²SCAN single point with density of states (32 atoms, 189 k-points, 612-point k-mesh for the density of states): 6.7 min on 16 vCPUs (AMD EPYC)."]}}